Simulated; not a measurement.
{"formula": "Sc2Cl3", "space_group": "C2/m", "property": "relaxed structure and formation energy", "method": {"name": "r²SCAN+rVV10", "program": "dft", "known_error": "On crystals of molecules or chains in our tests, it missed measured formation enthalpies by 0.07 eV per atom and volumes by 3% on average. Its competing phases and elements may have used any of our builds. Put on one zero, their energies agreed within 0.13 meV per atom in nine of ten, but about one magnetic run in fifty ended in another state."}, "notes": ["The hull is built from a list of measured and predicted phases of these elements, in the same method. Most of those were relaxed by a learned potential and then loosely by DFT, which in a few left the potential's cell as it was.", "In our tests the cohesive energies of 22 transition metals missed by 0.4 eV per atom on average, and a compound carries its elements' errors in proportion.", "A label such as Sc1 counts that element's sites, in the structure's order."], "caution": "Some of these results are doubtful; see the notes after them.", "values": {"formation_energy_eV_per_atom": -2.083, "energy_above_hull_meV_per_atom": 0, "cohesive_energy_eV_per_atom": 4.56, "band_gap_eV": 0.75, "gap_is_direct": false, "least_direct_gap_eV": 0.91, "density_g_per_cm3": 2.75, "volume_Å3_per_atom": 23.73, "magnetic_order": "none", "dimensions_of_bonding": 1, "is_polar": false, "nearest_neighbours_Å": {"Sc–Cl": 2.49}, "neighbours": {"Sc1": "5 Cl (2 at 2.60, 2 at 2.63 and 1 at 3.55 Å) and 7 Sc at 2.98 to 3.52 Å", "Sc2": "4 Cl (1 at 2.49, 2 at 2.50 and 1 at 2.52 Å) and 6 Sc (2 at 3.28, 2 at 3.29 and 2 at 3.52 Å)", "Cl1": "2 Sc at 2.50 Å (90° apart)", "Cl2": "4 Sc (1 at 2.52, 2 at 2.63 and 1 at 3.55 Å)", "Cl3": "3 Sc (1 at 2.49 and 2 at 2.60 Å)"}, "lowest_mixture_of_other_formulas": [{"formula": "Sc7Cl10", "space_group": "C2/m", "share_of_atoms": 0.567, "formation_energy_eV_per_atom": -2.037, "structure_is_from": "the Materials Project"}, {"formula": "Sc5Cl8", "space_group": "C2/m", "share_of_atoms": 0.433, "formation_energy_eV_per_atom": -2.124, "structure_is_from": "the Materials Project"}], "energy_above_that_mixture_meV_per_atom": -9}, "structure": {"cell": {"a": 15.351, "b": 3.521, "c": 9.253, "beta": 108.4}, "sites": [["Sc", "4i", 0.087, 0, 0.4607], ["Sc", "4i", 0.4163, 0, 0.2406], ["Cl", "4i", 0.141, 0, 0.9581], ["Cl", "4i", 0.2964, 0, 0.3735], ["Cl", "4i", 0.4194, 0, 0.7493]], "relaxed_in": "r²SCAN+rVV10", "before_relaxation": {"source": "a guess, made by putting other elements into another crystal's structure, and relaxing or resizing it with learned potentials", "space_group": "C2/m", "cell": {"a": 17.562, "b": 3.516, "c": 10.62, "beta": 120.25}, "sites": [["Sc", "4i", 0.0817, 0, 0.4879], ["Sc", "4i", 0.4127, 0, 0.2441], ["Cl", "4i", 0.1413, 0, 0.9489], ["Cl", "4i", 0.3049, 0, 0.3348], ["Cl", "4i", 0.4297, 0, 0.7015]]}}, "notes_on_the_results": {"notes": ["DFT reaches this structure both by itself and after a learned potential has taken the relaxation's first steps. No distortion of lower symmetry was looked for, except any that an order of spins or orbitals brings, so the crystal may be unstable against one.", "The crystal's relaxation moved far from the starting structure.", "Through its 5 Cl, Sc1 shares edges with 4 Sc, and corners with 5 Sc (Sc–Cl–Sc 79 to 165°). Through its 4 Cl, Sc2 shares corners with 7 Sc (Sc–Cl–Sc 79 to 165°).", "The strongest bonds, judged by their lengths, form chains, and the shortest contact between those is Sc–Cl at 3.55 Å.", "The formation energy is relative to hcp Sc (ferromagnetic in r²SCAN+rVV10, unlike the real metal; the moments lower that metal by about 40 meV per Sc atom) and Cl₂ molecules.", "Another structure of this formula, one from our own calculations in space group Pbam, lies 2 meV per atom below the crystal, which counts as a tie, and its volume is about 10% larger.", "No moments survive from a start with parallel spins.", "The band gap is indirect, from Γ to a point near k = (0.08, 0.45, −0.5). The least direct gap lies at Γ. Here k is in the reciprocal axes of the conventional cell.", "At its size, the gap in r²SCAN+rVV10 is typically 20 to 40% too narrow, by our tests, and can be under half the real one."]}, "run_times": {"relaxation_and_ground_state": ["The learned potential PET-MAD, first guess at the structure, which DFT may not use (10 atoms): 24 s on 4 vCPUs (AMD EPYC).", "r²SCAN+rVV10 single point, 2 runs (10 atoms, spin-polarised): 24 s (40 k-points) and 30 s (60 k-points) on 4 vCPUs (Intel Xeon).", "r²SCAN+rVV10 single point, 2 runs (10 atoms, 192 k-points): 7 to 11 s each on 16 vCPUs (Intel Xeon).", "r²SCAN+rVV10 relaxation, 5 runs (10 atoms): from 7 s (96 k-points, 2 steps) to 15 s (81 k-points, 8 steps) on 16 vCPUs (Intel Xeon), summing to 47 s.", "r²SCAN+rVV10 single point with band energies, 2 runs (10 atoms, 108 k-points): 12 s (bands at 139 k-points) and 12 s (bands at 34 k-points) on 16 vCPUs (Intel Xeon).", "Together these used 29 vCPU-minutes."]}}